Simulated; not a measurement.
{"formula": "V4InAlN2", "space_group": "P-6m2", "property": "magnetic ground state among collinear orders", "method": {"name": "r²SCAN", "program": "dft", "known_error": "On metals of V to Ni other than oxides and halides in our tests, it told rightly whether a magnet has a net moment or is an antiferromagnet in 82 of 96, made strong magnets' net moments 14% too large on average, and gave moments to 13 of 22 that have no magnetic order. Its competing phases and elements may have used any of our builds. Put on one zero, their energies agreed within 0.13 meV per atom in nine of ten, but about one magnetic run in fifty ended in another state."}, "notes": ["The moments are spins alone, and a site's is that within a sphere whose radius is about 0.4 of its atom's shortest bond.", "A label such as V1 counts that element's sites, in the structure's order.", "Plain r²SCAN's moments in the antiferromagnetic metals that we tested were about right where the measured ones are large, but 1 to 2 μB too high where those are about 2 μB or less. Plain r²SCAN also gives moments, small or large, to many metals that have no magnetic order."], "caution": "Some of these results are doubtful; see the notes after them.", "values": {"magnetic_order": "antiferromagnetic", "kind_of_order_is_decided_in_this_method": true, "net_moment_μB_per_formula_unit": 0.0, "site_moments_μB": {"V1": [0.75, -0.75], "V2": [0.95, -0.95]}, "list_of_orders": [{"order": "the ground state's order (spins opposed in 1/3 of the V1–V2 pairs at 2.71 Å, 2/3 of the V1–V1 pairs at 2.95 Å, 2/3 of the V2–V2 pairs at 2.95 Å, all of the V1–V2 pairs at 4.00 Å, none of the V1–V1 pairs at 4.30 Å and none of the V2–V2 pairs at 4.71 Å)", "energy_meV_per_magnetic_atom": -9.0}, {"order": "spins opposed in 2/3 of the V2–V2 pairs at 2.95 Å and none at 4.71 Å (0.7 μB on only half of the V)", "energy_meV_per_magnetic_atom": -3.0}, {"order": "spins opposed in all of the V1–V2 pairs at 2.71 Å, none of the V1–V1 pairs at 2.95 Å, none of the V2–V2 pairs at 2.95 Å, all of the V1–V2 pairs at 4.00 Å, none of the V1–V1 pairs at 4.30 Å and none of the V2–V2 pairs at 4.71 Å (0.6 μB on V)", "energy_meV_per_magnetic_atom": 0}]}, "structure": {"cell": {"a": 2.923, "c": 13.467}, "sites": [["V", "2g", 0, 0, 0.3397], ["V", "2h", "1/3", "2/3", 0.1753], ["In", "1a", 0, 0, 0], ["Al", "1d", "1/3", "2/3", 0.5], ["N", "2i", "2/3", "1/3", 0.257]], "relaxed_in": "r²SCAN", "starting_structure": "a calculated one from the Open Quantum Materials Database"}, "ground_state": {"method": "r²SCAN", "program": "dft", "energy_above_hull_meV_per_atom": 95}, "notes_on_the_results": {"notes": ["By their coarse meshes of k-points, the list's energies can be several meV off.", "Spins are opposed in 1/3 of the V1–V2 pairs at 2.78 Å and in 2/3 of the V1–V1 pairs at 2.92 Å. The pairs that N bridges at over 140° are V–N–V at 4.04 Å (180°), all opposed.", "This is the lowest state found from 17 collinear starts. The list's distances and energies, per V, are from rougher runs with fewer k-points, on the structure relaxed from parallel spins. With the two compared states relaxed and with the full k-points, this state lies 21 meV per V below the state that parallel spins led to. Some spins of a parallel start turned over by themselves, so there is no relaxed parallel state to compare with. The list leaves out further states, from +0.7 up.", "In its magnetic order, a distortion strains the crystal by up to 0.3% and shifts atoms by up to 0.03 Å, which is averaged out in the structure that is given."]}}